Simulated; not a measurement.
{"formula": "Be2Ge2As3P", "space_group": "C2", "property": "point defect", "of": {"defect": "P on As's site", "site": ["As", "4c", 0.2501, 0.2428, 0.2199]}, "method": {"name": "HSE06 supercell at one k-point, with the atoms held where r²SCAN left them after a search in PBEsol, and corrected for its size", "program": "VASP 6.6.1, with our DFT code for the band gap and the permittivities, and pydefect 0.10.1 for the correction", "known_error": "This sort of defect wasn't checked systematically, but donors' levels deeper than 0.1 eV were 0.3 eV from measured ones on average, and anion vacancies' 0.5 eV."}, "notes": ["VASP then ran HSE06 on one of the defect's structures and on the perfect cell, with the atoms held. Those are the states that were stable in r²SCAN or might become so, and the hybrid hasn't tested any other charge. The valence-band top is the perfect cell's highest level, moved by r²SCAN's step from its k-point to the true top, and the gap of 1.3 eV is HSE06's by our DFT code.", "An electron that might trap itself beside it wasn't sought. Only the nearest neighbours are listed, so longer bonds may be left out."], "values": {"host_band_gap_eV": 1.33, "stable_charges": [0], "transition_levels": []}, "structure": {"cell": {"a": 11.984, "b": 5.35, "c": 5.342, "beta": 116.46}, "sites": [["Be", "4c", 0.1216, 0, 0.8631], ["Ge", "4c", 0.1235, 0.4864, 0.379], ["As", "2a", 0, 0.7696, 0], ["As", "4c", 0.2501, 0.2428, 0.2199], ["P", "2b", 0, 0.2189, 0.5]], "relaxed_in": "r²SCAN", "starting_structure": "a calculated one from the Open Quantum Materials Database"}, "ground_state": {"method": "r²SCAN", "program": "our DFT code", "energy_above_hull_meV_per_atom": 3, "magnetic_order": "none"}, "notes_on_the_results": {"notes": ["Charges from +2 to −2 were calculated, in a supercell of 48 atoms whose images lie 10.0 Å apart. There, at one mean-value k-point, away from Γ, VASP relaxed 14 defect structures with PBEsol, and then, with r²SCAN, the best at each charge that the defect held. A relaxation stops, often at its first step in the second functional, once it is predicted to gain under 4 meV more in the first or 8 meV in the second, and that gain is counted. One that runs out of steps may have up to 50 meV left. The size correction (after Kumagai and Oba) uses a static permittivity of 11.7 to 12.0 by axis. Of two sites it is on the one that is lowest at a charge of 0, by 0.03 eV in PBEsol. Its other charges were started only there, and on another site its levels may differ.", "The defect is neutral at every Fermi level, with no level found in the gap. No positive state was found to be stable in the gap. No negative state was found to be stable in the gap.", "Counting from the valence-band top, the study from r²SCAN's energies, in the same gap, has no level in the gap.", "At a charge of 0, it has 2 Be at 2.18 Å and 2 Ge at 2.35 Å, where As had 2 Be at 2.25 Å and 2 Ge at 2.42 Å.", "The remaining notes are on the crystal's structure and ground state.", "At its size, the gap in r²SCAN is typically 20 to 40% too narrow, by our tests, and can be under half the real one."]}, "run_times": {"this_property": ["Our DFT code, r²SCAN single point (8 atoms, 60 k-points): 11 s on 4 vCPUs (AMD EPYC).", "Our DFT code, HSE06 single point with band energies (8 atoms, 5×5×5 k-mesh, bands at 3 k-points): 99 s on 16 vCPUs (AMD EPYC).", "Our DFT code, r²SCAN single point with band energies (8 atoms, 135 k-points, bands at 4 k-points): 16 s on 4 vCPUs (AMD EPYC).", "Our DFT code, r²SCAN DFPT Γ-point phonons, permittivity and Born charges with their ground state (8 atoms, 128 k-points, 432-point k-mesh for the density and further k-points of its own for the field's response): 1.8 min on 16 vCPUs (AMD EPYC).", "pydefect, finite-size charge corrections, 12 runs: 1 to 3 s each on 4 vCPUs (AMD EPYC), summing to 28 s.", "Its runs, timed or not, include those on the perfect crystal, and the semilocal search for the defect's structures."]}}